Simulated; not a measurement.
{"formula": "SbI3", "space_group": "R-3", "property": "relaxed structure and ground state", "method": {"name": "BLYP", "program": "dft", "in_general": "The crystal is relaxed with density functional theory in a plane-wave PAW code, using BLYP, a GGA functional, with spin. DFT starts from a learned potential's guess (PET-MAD or PET-OMat) where that lies near the starting structure, and from the starting structure too where the guess goes far. A few collinear magnetic orders are tried wherever a moment survives, and the relaxation keeps the starting symmetry unless such an order lowers it. All this is at 0 K, for perfectly ordered crystals, without zero-point energy, spin–orbit coupling, a Hubbard U or long-range dispersion forces.", "caveats": ["Spin–orbit coupling, which is left out, may narrow this gap. In our tests on 207 iodides, pooled over methods from PBE and r²SCAN to hybrids and G₀W₀, it took 0.2 eV off the gap in the median, and up to 0.5."]}, "caution": "Some of these results are doubtful; see the notes after them.", "structure": {"cell": {"a": 8.475, "c": 35.816}, "sites": [["Sb", "6c", 0, 0, 0.1827], ["I", "18f", 0.0494, 0.366, 0.8882]], "relaxed_in": "BLYP", "starting_structure": "a measured one from the Crystallography Open Database", "before_relaxation": {"space_group": "R-3", "cell": {"a": 7.48, "c": 20.9}, "sites": [["Sb", "6c", 0, 0, 0.182], ["I", "18f", 0.002, 0.3415, 0.9195]]}}, "values": {"volume_Å3_per_atom": 92.82, "density_g_per_cm3": 2.25, "formation_energy_eV_per_atom": -0.367, "band_gap_eV": 2.4, "least_direct_gap_eV": 2.44, "magnetic_order": "none"}, "measured": ["The calculation began from the structure of COD 8104286 (Zeitschrift für Kristallographie 123, 67, 1966)."], "notes_on_the_results": {"notes": ["Relaxed SbI₃: space group R-3, 8 atoms in the primitive cell, 92.82 Å³ per atom, 2.25 g/cm³", "Neighbours: Sb has 3 I at 2.84 Å [SbI₃ trigonal pyramid]. I has 1 Sb at 2.84 Å.", "The strongest bonds, judged by their lengths, form separate SbI₃ groups, and the shortest contact between those is Sb–I at 3.87 Å.", "DFT ends in this structure both from the starting structure and from a learned potential's guess.", "Formation energy: −0.367 eV per atom, from rhombohedral Sb (space group R-3m) and solid I₂ (space group Cmce).", "Magnetism: no moments survive from a start with parallel spins.", "Band gap (BLYP): 2.40 eV, indirect, from a point near k = (0.26, −0.07, 1.44) to the zone-boundary point k = (0, 0, 1.5). At their nearest, the two edges' k-points lie 0.20 Å⁻¹ apart. The least direct gap is 2.44 eV, at a point near k = (0.09, −0.06, 1.5). Spin–orbit coupling, which is left out, may narrow this gap. In our tests on 207 iodides, pooled over methods from PBE and r²SCAN to hybrids and G₀W₀, it took 0.2 eV off the gap in the median, and up to 0.5. Here k is in the reciprocal axes of the conventional cell."], "on_the_method": {"caveats": ["Its layers, chains or molecules are all but unbound in this functional, so its volume probably depends on where the relaxation stopped."]}}, "run_times": {"this_calculation": ["BLYP single point, 2 runs (8 atoms, 3×3×3 k-mesh, spin-polarised): 7 to 8 s each on 4 vCPUs (AMD EPYC).", "BLYP relaxation, unconverged (8 atoms, 3×3×3 k-mesh, 30 steps): 3.5 min on 4 vCPUs (Intel Xeon).", "BLYP relaxation, 7 runs (8 atoms): from 9 s (16 k-points, cell with vacuum, 2 steps) to 2.9 min (16 k-points, 21 steps) on 4 vCPUs, summing to 6.0 min.", "BLYP relaxation (8 atoms, 81 k-points, 27 steps): 78 s on 16 vCPUs (AMD EPYC).", "BLYP single point with band energies, 3 runs (8 atoms, 16 k-points, cell with vacuum): from 19 s (bands at 37 k-points) to 33 s (bands at 26 k-points) on 4 vCPUs, summing to 75 s.", "Together these used 65 vCPU-minutes."]}}